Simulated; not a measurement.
{"formula": "Li4AgCu3F12", "space_group": "Im-3", "property": "band gap", "method": {"name": "HSE06, without phonons or spin–orbit coupling", "program": "dft", "known_error": "In our tests HSE06 and r²SCAN disagreed on which magnets are half-metals, as on Co₂MnSi and Co₂FeSi, and we have no test of one spin's gap against measurement."}, "notes": ["HSE06 exaggerates a metal's splitting of the spins, and can make a half-metal of one that really has no such gap, or no moments.", "The calculation keeps the crystal's symmetry, so it could miss a gap that needs orbitals or charges to order, or atoms to pair.", "The remaining notes are on the crystal's structure and ground state.", "Without a U, r²SCAN can turn an insulating oxide or halide with moments into a metal.", "r²SCAN can give a metal moments that are too large, or that the real one lacks, and can choose the wrong order."], "caution": "The crystal's structure or ground state is in some doubt; see the notes after the results.", "structure": {"cell": {"a": 7.374}, "sites": [["Li", "8c", 0.25, 0.25, 0.25], ["Ag", "2a", 0, 0, 0], ["Cu", "6b", 0, 0.5, 0.5], ["F", "24g", 0, 0.1725, 0.3171]], "relaxed_in": "r²SCAN", "starting_structure": "a calculated one from the Alexandria database"}, "values": {"band_gap_eV": 0.0, "gap_of_one_spin_eV": 4.96, "sizes_of_the_largest_moments_within_atomic_spheres_μB": {"Cu": 0.67, "Ag": 0.18}}, "ground_state": {"method": "r²SCAN", "program": "dft", "energy_above_hull_meV_per_atom": 19, "band_gap_eV": 0.0, "magnetic_order": "ferromagnetic", "kind_of_order_is_decided_in_this_method": false}, "notes_on_the_results": {"notes": ["It is a half-metal in HSE06: the minority spin has a gap of 4.96 eV, with the Fermi level about 0.7 eV above the gap's lower edge.", "In r²SCAN it is a half-metal too.", "The remaining notes are on the crystal's structure and ground state.", "The magnetic order is undecided, since the lowest states are too close to rank with confidence.", "The ground state's Fermi level lies less than 0.1 eV below a gap of about 1.7 eV, with 1 hole between them for every 20 atoms. A functional without exact exchange, or a high symmetry, can spread out a carrier that the real crystal traps."]}, "run_times": {"this_property": ["HSE06 single point with band energies (20 atoms, 5×5×5 k-mesh, bands at 5 k-points, spin-polarised): 38 s on 16 vCPUs (AMD EPYC).", "HSE06 single point with band energies (20 atoms, 5×5×5 k-mesh, bands at 5 k-points, spin-polarised): 67 s on 32 vCPUs (Intel Xeon).", "PBEsol+U single point, 2 runs (20 atoms, 3×3×3 k-mesh, spin-polarised): 7 to 8 s each on 4 vCPUs (Intel Xeon).", "PBEsol+U search for the lowest filling of the orbitals (20 atoms, 3×3×3 k-mesh, spin-polarised, light settings): 50 s on 4 vCPUs (Intel Xeon).", "Together these used 50 vCPU-minutes."]}}